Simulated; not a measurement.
{"formula": "C5H10N2S5", "space_group": "P-1", "property": "spin–orbit splittings at the band edges", "method": {"name": "r²SCAN with spin–orbit coupling", "program": "dft", "known_error": "In our tests on 11 semiconductors with no atom heavier than tellurium, r²SCAN's split-off energies were typically 5% under the measured ones (in Carrier and Wei, arXiv:cond-mat/0403409), while its gaps are usually too narrow, and its spin splittings have had only one test against measurement (Sakano et al., arXiv:1205.3005)."}, "notes": ["The bands, and so the gap, were made self-consistent with spin–orbit coupling, with no atom moved.", "The crystal has an inversion, which with time reversal keeps every level twofold, so no band's spins are split.", "Coordinates of k are in the reciprocal axes of the conventional cell.", "The remaining notes are on the crystal's structure and ground state.", "In a crystal of molecules, the gap in r²SCAN+rVV10 was typically 35 to 45% narrower than by G₀W₀ in our tests."], "values": {"r²SCAN_gap_without_the_coupling_eV": 3.26, "r²SCAN_gap_with_the_coupling_eV": 3.25, "valence_top_at": "near k = (0, 0.29, −0.42)", "conduction_bottom_at": "near k = (−0.48, 0.1, 0.35)", "valence_spin_splitting_meV": 0, "valence_spin_splitting_coefficient_α_eV_Å": 0, "conduction_spin_splitting_meV": 0, "conduction_spin_splitting_coefficient_α_eV_Å": 0}, "structure": {"cell": {"a": 7.094, "b": 7.627, "c": 10.172, "alpha": 101.81, "beta": 97.39, "gamma": 102.63}, "sites": [["C", "2i", 0.0303, 0.1898, 0.2291], ["C", "2i", 0.1594, 0.3296, 0.79], ["C", "2i", 0.1904, 0.6932, 0.2674], ["C", "2i", 0.3109, 0.8712, 0.6592], ["C", "2i", 0.324, 0.2519, 0.1263], ["H", "2i", 0.0039, 0.6557, 0.3972], ["H", "2i", 0.0305, 0.2483, 0.0435], ["H", "2i", 0.1446, 0.1936, 0.8125], ["H", "2i", 0.1824, 0.4351, 0.8851], ["H", "2i", 0.2224, 0.9454, 0.6065], ["H", "2i", 0.2846, 0.3595, 0.7394], ["H", "2i", 0.3562, 0.1162, 0.1123], ["H", "2i", 0.3626, 0.3124, 0.0424], ["H", "2i", 0.4095, 0.3411, 0.2229], ["H", "2i", 0.4659, 0.9452, 0.686], ["N", "2i", 0.015, 0.6686, 0.3004], ["N", "2i", 0.1162, 0.2323, 0.1269], ["S", "2i", 0.1462, 0.1656, 0.3745], ["S", "2i", 0.2302, 0.8474, 0.8151], ["S", "2i", 0.2505, 0.7279, 0.1193], ["S", "2i", 0.283, 0.6385, 0.555], ["S", "2i", 0.3926, 0.6911, 0.3873]], "relaxed_in": "r²SCAN+rVV10", "starting_structure": "a measured one from the Crystallography Open Database"}, "ground_state": {"method": "r²SCAN+rVV10", "program": "dft", "energy_above_hull_meV_per_atom": 148, "magnetic_order": "none"}, "notes_on_the_results": {"notes": ["Without the coupling, neither edge is a threefold level that lies clear of the other bands, so no split-off energy is given.", "The remaining notes are on the crystal's structure and ground state.", "Its volume ends 5% smaller than in the measured structure from which it began. The calculation leaves out thermal and zero-point expansion."]}, "run_times": {"this_property": ["r²SCAN single point, 2 runs (44 atoms): 7 s (24 k-points) and 16 s (96 k-points) on 16 vCPUs (AMD EPYC).", "r²SCAN single point with band energies, 3 runs (44 atoms, 24 k-points): from 8 s (bands at 15 k-points) to 14 s (bands at 93 k-points) on 16 vCPUs (AMD EPYC), summing to 34 s.", "r²SCAN+SOC single point with band energies (44 atoms, 24 k-points, with a search for the band edges over many further k-points): 19 s on 16 vCPUs (AMD EPYC).", "Together these used 20 vCPU-minutes."]}}